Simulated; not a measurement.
{"formula": "Bi2Se3", "space_group": "Pnma", "property": "point defect", "of": {"defect": "Br on Se's site", "site": ["Se", "4c", 0.2161, 0.25, 0.3027]}, "method": {"name": "r²SCAN+rVV10 supercell at one k-point, searched from several starting structures in PBEsol, corrected for its size, and set against HSE06's band edges", "program": "VASP 6.6.1, with our DFT code for the band edges and the permittivity, and pydefect 0.10.1 for the correction", "known_error": "Twenty donors' levels were 0.15 eV from measured ones on average, but the seven deeper than 0.1 eV were 0.4 off and the worst 1.4; formation energies were 0.5 eV off for Schottky and Frenkel pairs, nearly all in halides, and a like calculation of neutral oxygen vacancies was 0.8 eV off."}, "notes": ["Only the nearest neighbours are listed, so longer bonds may be left out.", "The remaining notes are on the crystal's structure and ground state.", "A real form can lie above another if it is made at high pressure or temperature. DFT can also misrank two forms, as r²SCAN puts rutile above anatase, and hcp Co above bcc.", "Without spin–orbit coupling, the gap in r²SCAN+rVV10 of a compound of Pb, Bi or Po can be far wider than the real one, as it is in PbTe and Bi₂Te₃.", "With spin–orbit coupling a gap in r²SCAN+rVV10 is usually too narrow, so it needn't be nearer the real one than the gap without."], "caution": "Some of these results are doubtful; see the notes after them.", "structure": {"cell": {"a": 11.963, "b": 4.121, "c": 11.541}, "sites": [["Bi", "4c", 0.0147, 0.25, 0.171], ["Bi", "4c", 0.3449, 0.25, 0.9614], ["Se", "4c", 0.0534, 0.25, 0.633], ["Se", "4c", 0.2161, 0.25, 0.3027], ["Se", "4c", 0.3745, 0.25, 0.5531]], "relaxed_in": "r²SCAN+rVV10", "starting_structure": "a measured one from the Crystallography Open Database"}, "values": {"host_band_gap_eV": 1.53, "stable_charges": [1], "further_charges_may_be_stable": true, "transition_levels": [], "formation_energy_with_fermi_level_at_valence_band_top_eV": {"+1": -0.94}, "formation_energy_with_fermi_level_in_mid_gap_eV": -0.18, "growth_for_these_energies": {"favours_the_defect": "most", "chemical_potentials_from_elements_at_0_K_eV": {"Br": -1.19, "Se": -0.68}, "in_equilibrium_with": ["solid Bi₈Se₉ from the Materials Project", "solid Bi₃Se₄Br from the Materials Project"]}}, "ground_state": {"method": "r²SCAN+rVV10", "program": "our DFT code", "energy_above_hull_meV_per_atom": 11, "magnetic_order": "none"}, "notes_on_the_results": {"notes": ["Charges from +1 to −1 were calculated, in a supercell of 60 atoms whose images lie 11.5 Å apart. There, at one mean-value k-point, away from Γ, VASP relaxed eleven defect structures with PBEsol, and then, with r²SCAN+rVV10, the best at each charge that the defect held. A relaxation stops, often at its first step in the second functional, once it is predicted to gain under 4 meV more in the first or 8 meV in the second, and that gain is counted. One that runs out of steps may have up to 50 meV left. The size correction (after Kumagai and Oba) uses a static permittivity of 19 to 109 by axis. Of three sites it is on the one that is lowest at a charge of +1, by 0.06 and 0.20 eV in PBEsol. Its other charges were started only there, and on another site its levels may differ.", "Aligned by the mean electrostatic potential, HSE06's valence-band top lies 0.19 eV below r²SCAN+rVV10's, and its conduction-band bottom 0.08 eV above r²SCAN+rVV10's, whose gap is 1.26 eV with the supercell's settings. These values leave out spin–orbit coupling, which narrows the ground state's gap by 0.48 eV. Unless it is said below, a deep level stays put while those edges move, so its depth changes by that edge's shift.", "At a charge of +1, it has 4 Bi at 3.04 to 3.67 Å and 3 Se at 3.48 to 3.69 Å, where Se had 4 Bi at 2.85 to 3.59 Å and 3 Se at 3.46 to 3.70 Å. At a charge of −1, it has 4 Bi at 3.07 to 3.52 Å and 3 Se at 3.49 to 3.62 Å, where Se had 4 Bi at 2.85 to 3.59 Å and 3 Se at 3.46 to 3.70 Å, and 2 Bi atoms have moved 0.7 to 0.9 Å off their sites.", "At a charge of −1 the extra electrons spread widely from each of the search's usual starting structures that settled in PBEsol, whose conduction band lies too low. So four distorted starting structures were relaxed again at a k-point where that band lies 0.31 eV higher. The lowest structure that kept those electrons localised was relaxed in r²SCAN+rVV10 at the usual k-point, and kept them there too.", "At a charge of −1, but for the move of the conduction-band bottom to HSE06's, electrons are bound hardly more deeply than in the perfect crystal, if at all, and may lie on the host. So that charge isn't counted. Whether a charge more negative than +1 is stable isn't known, since that turns on an energy that this method can't give.", "These numbers aren't settled, and are only for information. With the Fermi level at the valence-band top, the formation energy came out at 1.97 eV at a charge of −1. Counted from the valence-band top, the runs put the level (+1/−1) at 1.46 eV.", "Br₂ is taken as no richer than at 1000 K and 1 bar, and all else is at 0 K. With the Fermi level less than 0.94 eV above the valence-band top its energy is below zero, so it would form until it had pushed the Fermi level back.", "The remaining notes are on the crystal's structure and ground state.", "The crystal lies 11 meV per atom above another structure of this formula, a measured one (COD 9011965) in space group R-3m.", "The ground state's band edges weren't searched for again with spin–orbit coupling, so its gap with that may be too wide."]}, "run_times": {"this_property": ["Our DFT code, r²SCAN single point (20 atoms, 20 k-points): 21 s on 4 vCPUs (AMD EPYC).", "Our DFT code, r²SCAN single point (20 atoms, 84 k-points): 16 s on 16 vCPUs (AMD EPYC).", "Our DFT code, r²SCAN single point with band energies, 4 runs (20 atoms, 20 k-points): from 13 s (bands at 22 k-points) to 20 s (bands at 55 k-points) on 16 vCPUs (AMD EPYC), summing to 68 s.", "Our DFT code, r²SCAN single point with band energies (20 atoms, 32 k-points, bands at 4 k-points): 22 s on 4 vCPUs (AMD EPYC).", "Our DFT code, HSE06 single point with band energies (20 atoms, 32 k-points, bands at 5 k-points): 4.8 min on 32 vCPUs (AMD EPYC).", "Our DFT code, r²SCAN DFPT Γ-point phonons, permittivity and Born charges with their ground state (20 atoms, 40 k-points, further k-points of its own for the field's response): 4.8 min on 16 vCPUs (AMD EPYC).", "pydefect, finite-size charge corrections, 11 runs: 2 s each on 4 vCPUs, summing to 22 s.", "Its runs, timed or not, include those on the perfect crystal, and any on an element, but not those behind its hull of competing phases."]}}